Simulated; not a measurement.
{"property": "adsorption energy", "adsorbate": "PH3", "adsorbate_name": "phosphine", "adsorbate_formula": "H3P", "surface": "bare tetragonal SrTiO₃(001), SrO-ended", "series": ["Adsorption of the hydrides of Si, P, S and Cl on bare tetragonal SrTiO₃(001), SrO-ended, changing the element"], "definition": "The energy of the slab with one adsorbate, less those of the relaxed clean slab and the free adsorbate, so that a negative one means binding. It has no zero-point, thermal or spin–orbit term.", "method": "Plane-wave PAW DFT in our DFT code, with a dipole correction and Gaussian smearing of 0.01 eV, extrapolated to none. r²SCAN+rVV10 relaxed the slabs at a cutoff of 570 eV with a shifted 2×2 mesh. rev-vdW-DF2, RPBE-D3, HSE06-D3 and ωB97M-V are self-consistent single points on those structures, at 510 eV (570 for ωB97M-V). D3 is the dftd3 library's, with zero damping for RPBE and Becke–Johnson damping for HSE06. VASP 6.6.1 repeated the main single points at 600 eV, from two starts of the spins and with a free moment. The free adsorbate is in a box, at Γ. Our DFT code's cutoffs are the middle of a smooth edge, and its single points have its search for lower electronic states. The slab's runs have no spin, and that with the adsorbate was tested for a magnetic state.", "slab": "The slab was cut from the bulk crystal, with 5 planes, of which the lowest 2 are held. Its back is bare and relaxed. Its cell has 24 Sr, 56 O and 16 Ti, and one adsorbate on one side, which is 0.83 per nm².", "search": "The learned potential PET-MAD with D3 proposed poses from 80 starts and 48 further moves. DFT took a few steps in 10 trials, and went on to relax 4. The search was for the whole molecule, and didn't look for its reactions, whose products may lie much lower. Starts were put in contact, so a barrier may lie between the gas and a structure here.", "known_errors": "Against 25 measured energies of small molecules on bare MgO, TiO₂ and ZnO, r²SCAN+rVV10 passed our check. It missed them by 0.12 eV on average (20% of their mean), always binding too strongly, and changes between like cases by 0.08 eV (23%). The other methods' errors in the energies were 9% in rev-vdW-DF2, 17% in RPBE-D3, 24% in HSE06-D3 and 19% in ωB97M-V. None of those adsorbates had P, so this case counts as unchecked. In 76 adsorptions of molecules on silicon and, less often, its oxide and nitride, mostly weak ones, the mean differences from our values corrected to CCSD(T) were 8% (0.05 eV) for r²SCAN+rVV10, 10% for rev-vdW-DF2, 12% for ωB97M-V, 15% for RPBE-D3 and 17% for HSE06-D3. In 70 random cases, two searches that were at least as thorough as this one differed by over 0.05 eV in five (by up to 1.2 eV, or about 50%), and in a sixth only one of them found a minimum with the molecule whole. So a lower structure is missed in a few per cent or more. In 25 cases, 1.3 to 2 times the area moved the energy by 0.02 eV on average (1%), and 0.19 at most. In 27 cases on nine crystalline faces, a slab half as thick again moved it by 0.01 eV on average (1%) and 0.08 at most, but on rutile TiO₂(110) the thickness moved it by up to 0.3 eV (12%).", "notes": ["This slab is the plain cut of the crystal's low-temperature form, and leaves out any reconstruction of the real face."], "adsorption_energy_eV": {"r²SCAN+rVV10": -0.41, "rev-vdW-DF2": -0.35, "RPBE-D3": -0.42, "HSE06-D3": -0.53, "ωB97M-V": -0.4, "r²SCAN+rVV10 in VASP": -0.41}, "agreement": "The 5 functionals agree on the sign. They span 0.18 eV, or 44% of r²SCAN+rVV10's value.", "in_r²SCAN+rVV10": {"geometry": {"about": "A bond here is a distance within 0.4 Å of the sum of two covalent radii, or 0.3 Å with H.", "binding": "Its P is bonded to 1 Sr of the surface.", "bonds_to_the_surface": {"adsorbate P (which had bonds to 3 H) to surface Sr (which had bonds to 8 O)": {"ang": [3.31], "bond_index_ICOBI": [null]}}, "height_of_its_lowest_P_over_the_outermost_O_and_Sr_ang": 2.7, "its_most_changed_bonds_free_and_adsorbed_ang": {"P–H": [[1.419, 1.43], [1.419, 1.414], [1.419, 1.414]]}, "angles_free_and_adsorbed_deg": {"at its bonded P": [[92.8, 92.8, 92.8], [93.4, 93.4, 94.8]]}, "largest_move_in_the_slab_but_for_H_ang": {"O": 0.05}, "shortest_distance_to_its_periodic_images_ang": 8.92}, "parts_of_the_energy_eV": {"straining_the_slab": 0.01, "straining_the_adsorbate": 0.0, "joining_the_two_in_those_shapes": -0.42}, "rVV10's_term_within_the_whole_eV": -0.14, "bader_charges_e": {"net_on_the_adsorbate's_atoms": -0.04, "at_its_closest_bonds_before_and_after": {"adsorbate P (which had bonds to 3 H)": [1.52, 1.54], "surface Sr (which had bonds to 8 O)": [1.61, 1.6]}}, "dipole_of_the_free_adsorbate_debye": 0.64, "shift_of_the_vacuum_level_on_adsorption_eV": 0.06, "vibrations": {"about": "Harmonic and unscaled. The slab is fixed but for atoms bonded to the adsorbate (unless 6.5 or more times as heavy as their partner), so some modes are partly the slab's. The zero-point change is with all of it fixed. The adsorbed list has only modes with over 12% of their kinetic energy on the adsorbate. Modes against the surface are rough, and those under 100 cm⁻¹ aren't listed.", "free_per_cm": [2404, 2403, 2392, 1132, 1132, 1000], "adsorbed_per_cm": [2420, 2410, 2315, 1133, 1088, 1012, 363, 313, 166], "change_of_zero_point_energy_on_adsorption_eV": 0.06}, "other_relaxed_structures": [{"binding": "Its P is near enough to the surface's Sr for a long or partial bond.", "closest_bonds": ["adsorbate P (which had bonds to 3 H) to surface Sr (which had bonds to 8 O), 3.50 Å"], "energy_from_the_same_zero_eV": -0.31}], "structure": {"about": "In Å, from the slab's nearest atom, with z along the outward normal.", "cell_ang": [[11.005, 0.0, 0.0], [0.0, 11.005, 0.0], [0.0, 0.0, 25.0]], "adsorbate": ["P 1.02 -0.03 2.60", "H 1.16 -0.04 4.02", "H 0.05 1.00 2.62", "H 0.07 -1.08 2.60"], "nearest_atoms_of_the_slab": ["O 0.00 0.00 0.00", "Sr 0.05 -2.76 -0.21", "Sr 2.82 0.01 -0.18", "Sr 0.05 2.76 -0.21", "Sr -2.70 0.00 -0.21", "O 2.81 -2.76 -0.01", "O -2.69 -2.75 -0.01", "O -2.69 2.75 -0.01", "O 2.81 2.77 -0.01", "Ti 0.05 0.00 -1.93"]}}, "orbital_levels_from_the_vacuum_eV": {"about": "A thin slab's edges differ from a thick crystal's, and may be those of either face. An empty level within 1.2 eV of the vacuum is left out.", "r²SCAN+rVV10": {"clean_slab_over_the_whole_zone": {"highest_filled": -4.12, "lowest_empty": -1.72}, "free_adsorbate": {"highest_filled": -6.95}, "clean_slab_on_the_mesh": {"highest_filled": -4.13, "lowest_empty": -1.39}, "with_the_adsorbate_on_the_mesh": {"highest_filled": -4.19, "lowest_empty": -1.45, "shares_of_those_on_the_adsorbate": [0.0, 0.0]}}, "HSE06": {"clean_slab_over_the_whole_zone": {"highest_filled": -4.76, "lowest_empty": -1.23}, "free_adsorbate": {"highest_filled": -7.51}, "with_the_adsorbate_on_the_mesh": {"highest_filled": -4.82, "shares_of_those_on_the_adsorbate": [0.0]}}}, "runs_below": "They are those on the slab with its adsorbate, and any that ran out of memory. The references' had like inputs, and are left out with their warnings. The first steps were stopped after six on purpose, which our DFT code can call a failure.", "run_times": ["search for poses with the learned potential PET-MAD-S 1.6.0 and D3 (100 atoms): 1,126 s on 16 vCPUs (AMD EPYC).", "r²SCAN+rVV10 first steps from several poses in our DFT code, 3 runs (100 atoms): 291 to 708 s each on 8 vCPUs (AMD EPYC).", "r²SCAN+rVV10 relaxation in our DFT code, 3 runs (100 atoms): 180 to 541 s each on 8 vCPUs (AMD EPYC, Intel Xeon).", "r²SCAN+rVV10 forces at displaced structures, for vibrations, in our DFT code (100 atoms): 3,044 s on 8 vCPUs (Intel Xeon).", "r²SCAN+rVV10 single point in our DFT code, 2 runs (100 atoms): 267 to 496 s each on 16 vCPUs (AMD EPYC, Intel Xeon).", "rev-vdW-DF2 and RPBE single points in our DFT code (100 atoms): 86 s on 8 vCPUs (AMD EPYC).", "run in our DFT code that needed more memory, 2 runs: 1,083 to 1,441 s each on 8 vCPUs (AMD EPYC, Intel Xeon).", "HSE06 single point in our DFT code (100 atoms): 660 s on 16 vCPUs (AMD EPYC).", "ωB97M-V single point in our DFT code (100 atoms): 4,564 s on 16 vCPUs (Intel Xeon)."]}